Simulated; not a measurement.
{"series": "Al(CH3CH(CH2)CH3)2(iPr-amd)* → Al(CH3CH(CH2)CH3)2* + iPr-amd* (CH3CH(CH2)CH3 is isobutyl, C4H9) (iPr-amd is N,N'-diisopropylacetamidinate, C8H17N2), on the clean faces of conductors", "what_changes": "the face", "about": "These values are gathered from the members' own records, and the series may have further members that aren't given here. A pair of members is compared in the methods that have both. The methods disagree on it if two put it in opposite orders, each by more than any stated margin, and it's otherwise too close to tell if one is within that margin. Signs are counted likewise. A percentage is null where the mean size is within the margin. Agreement between methods doesn't show that they're right.", "quantities": [{"quantity": "the reaction's energy, in eV", "methods_and_checks": ["Plane-wave PAW DFT. rev-vdW-DF2 made the structures and vibrations, from starts that learned potentials proposed, and r²SCAN+rVV10, optB88-vdW and RPBE are single points on those structures. optB88-vdW is close kin to rev-vdW-DF2, so their agreement shows little, and RPBE has no dispersion, so it binds large fragments too weakly. A star marks what is adsorbed. Each fragment is alone in its cell on a clean face, where a film that grows is crowded and rough. Energies are electronic, with no zero-point energy unless they say so. Against 9 binding energies of H, O and small molecules on Ru, Rh and Ir, derived from measurements, the mean absolute error was 0.33 eV (29% of the mean size) in rev-vdW-DF2, 0.49 (43%) in r²SCAN+rVV10, 0.33 (29%) in optB88-vdW and 0.29 (25%) in RPBE. In rev-vdW-DF2, all of them were too strong. RPBE's error is mostly that of NH₃ and two alkanes, which it binds too weakly or not at all. In rev-vdW-DF2, 7 differences between them of over 0.2 eV (0.61 on average) were 25% off, and 100% had the right sign. So rev-vdW-DF2 missed our pass mark (0.2 eV and 25%, with differences under 50% off and 85% right in sign). Trends between faces are barely tested. No measured case had a halogen, a precursor or a large ligand, or was on Mo or a compound. In all 26 whole reactions that were checked against tabulated enthalpies (of metal halides, carbonyls and RuO₄), all four methods put the way from the gaseous precursor to the film too far uphill, by a mean 1.6 to 1.9 eV a molecule (47% to 57% of the mean size). Their spread doesn't show this error, and how it's shared among the steps is unknown."], "members": [{"member": "CoAl(110)", "rev-vdW-DF2": -0.57, "r²SCAN+rVV10": -0.68, "optB88-vdW": -0.45, "RPBE": -0.6}, {"member": "NiAl(100)", "rev-vdW-DF2": -0.92, "r²SCAN+rVV10": -0.92, "optB88-vdW": -0.84, "RPBE": -1.93}, {"member": "NiAl(110)", "rev-vdW-DF2": -0.31, "r²SCAN+rVV10": -0.39, "optB88-vdW": -0.19, "RPBE": 0.46}, {"member": "Ni₂Al₃(10-11)", "rev-vdW-DF2": -0.73, "r²SCAN+rVV10": -0.79, "optB88-vdW": -0.6, "RPBE": -1.38}, {"member": "η₂-CuAl(001)", "r²SCAN+rVV10": -0.65, "optB88-vdW": -0.45, "RPBE": -1.11}, {"member": "θ-CuAl₂(001)", "rev-vdW-DF2": -0.32, "r²SCAN+rVV10": -0.25, "optB88-vdW": -0.3, "RPBE": -0.14}, {"member": "θ-CuAl₂(101)", "rev-vdW-DF2": -0.18, "r²SCAN+rVV10": -0.28, "optB88-vdW": -0.09, "RPBE": -0.52}]}, {"quantity": "the barrier, as the rise from the reactants to the highest of them, the top and the products, in eV"}]}